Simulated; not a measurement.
{"formula": "Na3Ce2ScSe6", "space_group": "C2/m", "property": "refractive index and optical absorption", "method": {"name": "r²SCAN+rVV10 by independent particles, moved to HSE06's gap, without excitons, local fields, phonons or spin–orbit coupling", "program": "dft", "known_error": "We have no test on magnets, and in our tests on 54 other crystals with direct gaps over 1.2 eV, it missed the refractive index measured below the gap by 3% on average."}, "notes": ["Spin–orbit coupling, which is left out, splits a partly filled f shell, and may change the gap and this spectrum markedly.", "The onsets share the error of HSE06's gap. We have no test on such magnets, and in our tests on 44 magnetic insulators of 3d metals HSE06 missed the measured gap by 0.7 eV on average.", "Coordinates of k are in the reciprocal axes of the conventional cell.", "The remaining notes are on the crystal's structure and ground state.", "r²SCAN leaves the 4f electron of trivalent Ce at the Fermi level, which can make an insulator a metal. A partly filled 4f shell has several states in r²SCAN, and a calculation can end in one that is up to 0.1 eV per atom above the lowest.", "Beside the open 4f shell of trivalent Ce, Eu or Yb, the gap in r²SCAN+rVV10 usually opens at the 4f levels, and was 4 to 8 times too narrow in our tests on five oxides.", "r²SCAN+rVV10 can choose the wrong magnetic order, or give one to a crystal that really has none."], "caution": "Some of these results are doubtful; see the notes after them.", "structure": {"cell": {"a": 7.232, "b": 12.534, "c": 7.259, "beta": 109.51}, "sites": [["Na", "2a", 0, 0, 0], ["Na", "4g", 0, 0.3312, 0], ["Ce", "4h", 0, 0.1664, 0.5], ["Sc", "2d", 0, 0.5, 0.5], ["Se", "4i", 0.2658, 0, 0.7317], ["Se", "8j", 0.2345, 0.3435, 0.734]], "relaxed_in": "r²SCAN+rVV10", "starting_structure": "a calculated one from the Alexandria database"}, "values": {"refractive_index_at_long_wavelengths": 2.19, "electronic_permittivity": 4.78, "refractive_index_at_589_nm": 2.27, "refractive_index_at_589_nm_by_polarisation": {"perpendicular to the ab plane": 2.17, "along b": 2.31, "along a": 2.31}, "birefringence_at_long_wavelengths": 0.119, "birefringence_at_589_nm": 0.141, "abbe_number": 20, "onset_of_direct_absorption_at_1_per_μm_eV": 3.03, "onset_above_band_gap_eV": 0.33, "onset_of_direct_absorption_at_10_per_μm_eV": 5.01, "direct_absorption_at_589_nm_per_μm": 0, "efficiency_of_an_ideal_solar_cell_0.5_μm_thick_by_direct_absorption_percent": 3.2}, "ground_state": {"method": "r²SCAN+rVV10", "program": "dft", "energy_above_hull_meV_per_atom": 20, "magnetic_order": "antiferromagnetic", "kind_of_order_is_decided_in_this_method": false}, "notes_on_the_results": {"notes": ["Every transition is moved up by 2.21 eV, which makes the least direct gap 2.94 eV, as in HSE06. The band gap in HSE06 is 2.70 eV, and without phonons nothing is absorbed between the two.", "The transition across r²SCAN+rVV10's least direct gap, at the zone-boundary point k = (0, 1, 0), is weak: its Kane energy 2|p|²/m is 0.01 eV, as a mean over polarisations. The first transition at that point whose mean Kane energy is 1 eV or more lies 2.14 eV higher.", "Some polarisation reaches 1 per μm at 3.00 eV, and at 3.16 eV all of them do, a spread of 0.16 eV. The first polarisation lies at 11° from a and the last nearly perpendicular to the ab plane, 71° apart.", "Up to 10 eV, the mean ε₂, smoothed by 0.1 eV, has peaks of 0.32 at 3.2 eV, 9.1 at 5.4 eV, 6.0 at 6.4 eV and 7.4 at 8.7 eV.", "Sunlight (AM1.5G) offers 4.0 mA/cm² above the band gap of 2.70 eV, of which a film 500 nm thick on a mirror, with no reflection at its front, absorbs 1.5 by direct transitions. With only the radiative loss of a perfect absorber with that gap, a film's efficiency would be 3.2%. That is as uncertain as the absorption near the edge.", "The shift exceeds the gap that it corrects, so the strength of the absorption near the edge is uncertain. Where that absorption is strong, the index is uncertain too, even at long wavelengths. In a magnet one shift for all transitions is crude, and those within an ion's own shell, which colour many such crystals, are missing. r²SCAN+rVV10 misplaces the f levels of Ce, so the transitions from or to them are unreliable.", "The remaining notes are on the crystal's structure and ground state.", "The magnetic order is undecided, since the lowest states are too close to rank with confidence.", "The gap depends on the order: in r²SCAN+rVV10 and on the same k-points, another state, with a net moment of 2.0 μB per formula unit, has a gap that is 0.10 eV narrower."]}, "run_times": {"this_property": ["HSE06 single point with band energies (12 atoms, 3×3×3 k-mesh, bands at 6 k-points, spin-polarised): 5.8 min on 16 vCPUs (Intel Xeon).", "r²SCAN+rVV10 single point with independent-particle optics, 2 runs (12 atoms, 5×5×5 k-mesh, spin-polarised): 2.1 min (1 k-point for the optics, 48 empty bands) and 8.8 min (86 empty bands, k·p interpolation between the k-points) on 16 vCPUs.", "Together these used 4.4 vCPU-hours."]}}